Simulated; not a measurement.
{"formula": "YCo4Si2", "space_group": "P4_2/mnm", "property": "magnetic ordering temperature, exchange couplings and magnons", "method": {"name": "r²SCAN linear response, with a classical Monte Carlo", "program": "The DFT code and UppASD 6.0.2"}, "notes": ["The spins are turned slightly, with all the electrons free to relax, and the energy is mapped on E = −Σ J e·e over pairs of unit vectors, so a positive J favours parallel spins.", "The Curie–Weiss temperature is much rougher than an ordering temperature, and can have the wrong sign where couplings compete.", "A coupling's neighbours are the number of such pairs that an atom of its first site has, on average.", "The remaining notes are on the crystal's structure and ground state.", "r²SCAN puts the magnetic metals Cr, Fe and Co too low in energy beside many of their compounds, so one that has been made can seem unstable, most of all where that element is among its competing phases.", "r²SCAN can give a metal moments that are too large, or that the real one lacks, and can choose the wrong order."], "caution": "Some of these results are doubtful; see the notes after them.", "structure": {"cell": {"a": 7.037, "c": 3.773}, "sites": [["Y", "2a", 0, 0, 0], ["Co", "8i", 0.1502, 0.5885, 0], ["Si", "4f", 0.2824, 0.2824, 0]], "relaxed_in": "r²SCAN", "starting_structure": "a calculated one from the Alexandria database"}, "values": {"curie_temperature_K": 617, "mean_field_temperature_K": 1010, "curie_weiss_temperature_K": 1010, "model_keeps_the_order": true, "magnon_bandwidth_meV": 703, "spin_wave_stiffness_meV_Å2": 451, "exchange_stiffness_pJ_per_m": 11, "mean_spins_with_what_they_induce_μB": {"Co": 1.4}, "chief_couplings": [{"pair": "Co–Co", "distance_Å": 2.45, "neighbours": 1, "J_meV": 64.1}, {"pair": "Co–Co", "distance_Å": 2.56, "neighbours": 4, "J_meV": 25.3}, {"pair": "Co–Co", "distance_Å": 2.6, "neighbours": 1, "J_meV": 100.6}, {"pair": "Co–Co", "distance_Å": 3.77, "neighbours": 2, "J_meV": -11.0}, {"pair": "Co–Co", "distance_Å": 4.36, "neighbours": 1, "J_meV": -7.8}, {"pair": "Co–Co", "distance_Å": 4.5, "neighbours": 2, "J_meV": 8.9}, {"pair": "Co–Co", "distance_Å": 4.59, "neighbours": 2, "J_meV": -4.5}, {"pair": "Co–Co", "distance_Å": 4.59, "neighbours": 4, "J_meV": 1.8}]}, "ground_state": {"method": "r²SCAN", "program": "dft", "energy_above_hull_meV_per_atom": 122, "magnetic_order": "ferromagnetic", "kind_of_order_is_decided_in_this_method": false}, "notes_on_the_results": {"notes": ["In this calculation it is a metal. The moment on Y (0.10 μB) counts as induced, and not as a spin. Induced moments are by Hirshfeld's partitioning.", "All of one atom's couplings add up to: Co +261 meV. The model fades them out between 12 and 24 Å, and each sum is of the faded ones, though the chief couplings are given whole.", "In the model this order is stable against every small turn, so no spiral, canting or other order lies lower.", "Couplings that oppose this order cancel 30% of those that favour it. The Monte Carlo's figure is sensitive to errors in that share.", "The magnons are from linear spin-wave theory without anisotropy. Their stiffness is the geometric mean of three principal values that run from 260 to 590 meV Å². The higher magnons would be broadened by the electrons' spin flips.", "The response is on a k-mesh of 500 points, with a smearing of 0.1 eV.", "A metal's distant couplings converge slowly. In our test on 142 metals of up to 16 atoms, by the force theorem, a k-mesh 1.5 times as fine, with the couplings faded out by 36 Å, changed the mean-field temperature by a median 1%. It changed those stiffnesses and magnon speeds that we would give as values by a median 3%, and one in ten by over 14%, and it reversed the order's stability against small turns in 9 of the metals.", "The remaining notes are on the crystal's structure and ground state.", "The magnetic order is undecided, since the lowest states are too close to rank with confidence."]}, "run_times": {"this_property": ["r²SCAN single point (14 atoms, 80 k-points, spin-polarised, light settings): 16 s on 4 vCPUs (Intel Xeon).", "r²SCAN single point with exchange couplings (14 atoms, 500 k-points, spin-polarised): 14 min on 8 vCPUs (Intel Xeon).", "UppASD, classical Heisenberg Monte Carlo temperature scan with the model's ground state and spin waves (8 spins and 9,936 couplings per cell, supercells of some thousands of spins): 21 min on 4 vCPUs (Intel Xeon).", "Together these used 3.2 vCPU-hours."]}}